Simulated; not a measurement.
{"formula": "Ni15ZnGe4", "space_group": "P4/mmm", "property": "plasma frequency and Fermi velocity", "method": {"name": "r²SCAN", "program": "The DFT code and BoltzTraP2 26.3.1", "known_error": "In our tests on 28 metals, its plasma frequencies missed the measured ones by 13% in the median and were mostly too high, most of all in the magnets Fe and FeSn, at 1.7 and 2.6 times the measured."}, "notes": ["BoltzTraP2 interpolated the bands from 630 irreducible k-points. The sums over the Fermi surface are at 300 K, without spin–orbit coupling. The plasma frequency is Drude's, unscreened. All electrons are taken to have one mean free path λ, which isn't calculated. Correlations that make electrons heavier are left out.", "These are the figures of the magnetic order that is given, and can change much with that order.", "The remaining notes are on the crystal's structure and ground state.", "r²SCAN can give a metal moments that are too large, or that the real one lacks, and can choose the wrong order."], "caution": "The crystal's structure or ground state is in some doubt; see the notes after the results.", "structure": {"cell": {"a": 3.533, "c": 17.677}, "sites": [["Ni", "1a", 0, 0, 0], ["Ni", "2e", 0, 0.5, 0.5], ["Ni", "2g", 0, 0, 0.2013], ["Ni", "2g", 0, 0, 0.4003], ["Ni", "4i", 0, 0.5, 0.1005], ["Ni", "4i", 0, 0.5, 0.3001], ["Zn", "1c", 0.5, 0.5, 0], ["Ge", "2h", 0.5, 0.5, 0.1982], ["Ge", "2h", 0.5, 0.5, 0.3998]], "relaxed_in": "r²SCAN", "starting_structure": "a calculated one from the Alexandria database"}, "values": {"plasma_frequency_eV": 2.1, "rms_fermi_velocity_1e5_m_per_s": 1.83, "resistivity_times_mean_free_path_1e-16_ohm_m2": 25.0, "lowest_plasma_frequency_eV": 1.65, "highest_plasma_frequency_eV": 2.3, "resistivity_times_mean_free_path_along_best_axis_1e-16_ohm_m2": 20.6, "resistivity_times_mean_free_path_along_worst_axis_1e-16_ohm_m2": 43.6, "spin_polarisation_of_current_percent": 22}, "ground_state": {"method": "r²SCAN", "program": "dft", "energy_above_hull_meV_per_atom": 5, "magnetic_order": "ferromagnetic", "kind_of_order_is_decided_in_this_method": false}, "notes_on_the_results": {"notes": ["The plasma frequency is 2.30 eV in the ab plane and 1.65 along c, with a root mean square of 2.10.", "The resistivity times λ is 20.6 × 10⁻¹⁶ Ω m² in the ab plane and 43.6 along c, with a harmonic mean of 25.0.", "The mean plasma frequency is 1.64 eV for the majority spin and 1.32 eV for the minority spin, which add in squares. In these sums the two spins have 0.09 and 0.47 states per eV and atom, with root-mean-square velocities of 3.54 and 1.25 × 10⁵ m/s. With one relaxation time, the current's spin polarisation is 22%, in favour of the majority spin.", "The remaining notes are on the crystal's structure and ground state.", "The magnetic order is undecided, since the lowest states are too close to rank with confidence."]}, "run_times": {"this_property": ["r²SCAN single point with band energies, 13 runs (20 atoms, 968 k-points, spin-polarised): from 74 s (bands at 132 k-points) to 3.0 min (bands at 160 k-points) on 16 vCPUs (Intel Xeon), summing to 26 min.", "BoltzTraP2, band interpolation and Boltzmann transport, 4 runs (20 atoms): from 6 s (32 bands, 56 irreducible k-points) to 10 s (33 bands, 630 irreducible k-points) on 4 vCPUs (AMD EPYC), summing to 29 s.", "Together these used 7.0 vCPU-hours."]}}